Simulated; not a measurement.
{"formula": "RhSbS", "space_group": "Pca2_1", "property": "effective masses", "method": {"name": "r²SCAN without spin–orbit coupling or phonons, as the bare bands' conductivity masses, averaged over each edge's carriers at 300 K", "program": "The DFT code and BoltzTraP2 26.3.1", "known_error": "We have no test on the edges of a gap that may lie between d levels, whose masses depend strongly on the functional."}, "notes": ["A carrier's mass is the harmonic mean over directions.", "The distance to the next band is the least at one k-point, among the states within 0.1 eV of the edge.", "Spin–orbit coupling on its heavy atoms can change the masses markedly.", "Coordinates of k are in the reciprocal axes of the conventional cell."], "caution": "The crystal's structure or ground state is in some doubt; see the notes after the results.", "structure": {"cell": {"a": 6.078, "b": 6.065, "c": 6.073}, "sites": [["Rh", "4a", 0.0073, 0.2353, 0], ["Sb", "4a", 0.1169, 0.6349, 0.1149], ["S", "4a", 0.1198, 0.1276, 0.3791]], "relaxed_in": "r²SCAN", "starting_structure": "a calculated one from the Alexandria database"}, "values": {"electron_mass_mₑ": 1.0, "electron_masses_by_direction_mₑ": {"along c": 0.91, "along a": 0.96, "along b": 1.1}, "electron_density_of_states_mass_mₑ": 2.7, "effective_density_of_conduction_states_at_300_K_per_cm3": 1.1e+20, "conduction_bottom_at": "near k = (0.41, 0.5, 0.39)", "distance_to_the_next_conduction_band_eV": 0.0, "hole_mass_mₑ": 0.56, "hole_masses_by_direction_mₑ": {"along b": 0.43, "along a": 0.59, "along c": 0.79}, "hole_density_of_states_mass_mₑ": 1.5, "effective_density_of_valence_states_at_300_K_per_cm3": 4.7e+19, "valence_top_at": "near k = (0.36, 0.35, 0)", "distance_to_the_next_valence_band_eV": 0.0}, "ground_state": {"method": "r²SCAN", "program": "dft", "energy_above_hull_meV_per_atom": 0, "magnetic_order": "none"}, "notes_on_the_results": {"notes": ["The conduction band comes within 0.02 eV of its bottom at Γ too.", "The remaining notes are on the crystal's structure and ground state.", "Without spin–orbit coupling, a narrow gap in r²SCAN of a compound of Sb, Te, Hg or Tl can be too wide as well as too narrow."]}, "run_times": {"this_property": ["r²SCAN single point with band energies, 2 runs (12 atoms, 54 k-points): 10 s (bands at 2 k-points) and 22 s (bands at 54 k-points) on 4 vCPUs (AMD EPYC).", "r²SCAN single point with band energies, 5 runs (12 atoms, 54 k-points): from 19 s (bands at 279 k-points) to 35 s (bands at 320 k-points) on 16 vCPUs, summing to 2.4 min.", "BoltzTraP2, band interpolation and Boltzmann transport (12 atoms, 8 bands, 790 irreducible k-points): 26 s on 4 vCPUs (AMD EPYC).", "Together these used 43 vCPU-minutes."]}}